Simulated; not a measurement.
{"formula": "ZrO2", "space_group": "P2_1/c", "property": "the elastic constants, and the bulk, shear and Young's moduli, in a hybrid", "method": {"name": "small strains in a hybrid, starting from the crystal as relaxed in B3LYP", "program": "dft", "run_in": "B3LYP", "as_run": ["The DFT code strained the relaxed crystal in B3LYP. Its stresses are corrected for a coarse k-mesh by runs of r²SCAN."], "in_general": "The crystal is strained slightly along each independent direction, in the hybrid that relaxed it and its own magnetic order. Each cell's atoms are relaxed on a coarse k-mesh, and r²SCAN's change of stress on a fine one corrects for that, except in a magnetic or correlated insulator, or where a strain nearly closes r²SCAN's gap. The moduli are Hill's means at 0 K. The DFT code relaxes the crystal and each strained cell's atoms, and gives the stresses. Our own scripts combine them and fit the constants."}, "notes": ["The DFT code strained the relaxed crystal in B3LYP. Its stresses are corrected for a coarse k-mesh by runs of r²SCAN."], "structure": {"cell": {"a": 5.202, "b": 5.225, "c": 5.391, "beta": 99.53}, "sites": [["Zr", "4e", 0.2258, 0.0417, 0.2903], ["O", "4e", 0.0471, 0.744, 0.5261], ["O", "4e", 0.4369, 0.1792, 0.6447]], "relaxed_in": "B3LYP", "starting_structure": "a measured one from the Crystallography Open Database"}, "values": {"bulk_modulus_in_GPa": 205, "shear_modulus_in_GPa": 93, "Young's_modulus_in_GPa": 243}, "notes_on_the_results": {"notes": ["Elastic constants in GPa (atoms relaxed under strains of about 1%, x along a and y in the plane of a and b): C₁₁ = 346, C₁₂ = 158, C₁₃ = 115, C₂₂ = 361, C₂₃ = 153, C₃₃ = 306, C₄₄ = 78.3, C₅₅ = 87.3, C₆₆ = 120, C₁₅ = 38.9, C₂₅ = −1.7, C₃₅ = −11.0, C₄₆ = −9.3.", "A polycrystal, by Hill's mean: bulk modulus 205 GPa, shear modulus 93.3 GPa, Young's modulus 243 GPa, Poisson's ratio 0.30.", "Held at the hybrid's lattice and not its own, and with its atoms relaxed, r²SCAN gives a bulk modulus of 194 GPa and a shear modulus of 90.2 GPa."]}, "run_times": {"this_calculation": ["r²SCAN relaxation in a fixed cell for the elastic constants, 9 runs (12 atoms, 126 k-points): from 11 s (7 steps) to 18 s (6 steps) on 16 vCPUs, summing to 2.1 min.", "B3LYP relaxation in a fixed cell for the elastic constants, 8 runs (12 atoms, 3×3×3 k-mesh): from 34 s (4 steps) to 84 s (3 steps) on 16 vCPUs, summing to 7.5 min.", "r²SCAN single point for the elastic constants, 16 runs (12 atoms): from 3 s (3×3×3 k-mesh) to 18 s (126 k-points) on 4 vCPUs, summing to 2.2 min.", "Together these used 2.7 vCPU-hours."]}}